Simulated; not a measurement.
{"series": "Splitting the dimer of B(SH)Z2, in the gas", "what_changes": "the ligand Z", "about": "These values are gathered from the members' own records, and the series may have further members that aren't given here. A pair of members is compared in the methods that have both. The methods disagree on it if two put it in opposite orders, each by more than any stated margin, and it's otherwise too close to tell if one is within that margin. Signs are counted likewise. A percentage is null where the mean size is within the margin. Agreement between methods doesn't show that they're right.", "quantities": [{"quantity": "the reaction's enthalpy at 298 K, in kJ/mol", "methods_and_checks": ["Single points, in Gaussian bases, on PBE0-D3(BJ) structures, with shared vibrational and spin–orbit terms. CCSD(T) is in a triple-zeta basis, with MP2's correction to quadruple zeta. A member may never have been made. The check that follows covers only the members that are marked as within it. On 20 measured enthalpies of splitting dimers (halides of Li, Na, K, Al, Ga, In, Sn and Fe, and Al2Me6), ωB97M-V is off by a mean of 5 kJ/mol (3.1%), and passes the marks that were set beforehand."], "members": [{"member": "BMe2(SH) (Z = Me)", "note": "The dimer is bridged by 2 SH.", "ωB97M-V": 17.4, "PBE0-D3(BJ)": 34.0, "r²SCAN-D4": 19.7, "ωB97M(2)": 18.0, "CCSD(T)": 20.5}, {"member": "BCl2(SH) (Z = Cl)", "note": "The dimer is bridged by 2 SH.", "ωB97M-V": -1.0, "PBE0-D3(BJ)": 14.8, "r²SCAN-D4": -3.2, "ωB97M(2)": -2.9, "CCSD(T)": -2.6}], "agreement": {"margin": 4.0, "all methods": {"on_each_member's_sign": {"agree": 1, "disagree": 0, "too_close_to_tell": 1}, "on_each_pair's_order": {"agree": 1, "disagree": 0}}, "PBE0-D3(BJ) against ωB97M-V": {"on_each_member's_sign": {"agree": 1, "disagree": 0, "too_close_to_tell": 1}, "on_each_pair's_order": {"agree": 1, "disagree": 0}, "mean_difference": 16.2, "mean_absolute_difference_as_percent_of_the_mean_size": 176.1, "mean_absolute_difference_in_changes_between_members_as_percent_of_their_mean_size": 4.3}, "r²SCAN-D4 against ωB97M-V": {"on_each_member's_sign": {"agree": 1, "disagree": 0, "too_close_to_tell": 1}, "on_each_pair's_order": {"agree": 1, "disagree": 0}, "mean_difference": 0.05, "mean_absolute_difference_as_percent_of_the_mean_size": 24.5, "mean_absolute_difference_in_changes_between_members_as_percent_of_their_mean_size": 24.5}, "ωB97M(2) against ωB97M-V": {"on_each_member's_sign": {"agree": 1, "disagree": 0, "too_close_to_tell": 1}, "on_each_pair's_order": {"agree": 1, "disagree": 0}, "mean_difference": -0.65, "mean_absolute_difference_as_percent_of_the_mean_size": 13.6, "mean_absolute_difference_in_changes_between_members_as_percent_of_their_mean_size": 13.6}, "CCSD(T) against ωB97M-V": {"on_each_member's_sign": {"agree": 1, "disagree": 0, "too_close_to_tell": 1}, "on_each_pair's_order": {"agree": 1, "disagree": 0}, "mean_difference": 0.75, "mean_absolute_difference_as_percent_of_the_mean_size": 25.5, "mean_absolute_difference_in_changes_between_members_as_percent_of_their_mean_size": 25.5}}}]}